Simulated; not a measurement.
{"fragment": "SiCl3N(C(CH3)(NCH3))(CH3)", "formula": "SiC4H9N2Cl3", "face": "NiSi(010)", "about": "Part of a network of reactions for the thermal atomic layer deposition of NiSi on itself. The slab was cut from the crystal at rev-vdW-DF2's lattice (a = 5.156, b = 3.364, c = 5.600 Å), and is 6.7 Å thick, with its lowest 40% of atoms held and Ni and Si outermost. In rev-vdW-DF2 its surface energy is 16% above that of the lowest face that was tried, (111), at chemical potentials midway between those of the film's equilibria with its two neighbouring solids. In rev-vdW-DF2's tests of this slab with Cl, CO and an adatom, a finer k-mesh than the energies' moved an energy of adsorption by up to 0.01 eV (0.9%), a wider cell (where the site was the same) by 0.05 eV (3.9%), and more held layers by 0.03 eV (2.3%), where the percentages are of those energies' mean size. Large adsorbates in the wide cell also shift the top atoms sideways, by up to 0.5 Å, which those tests don't cover. ", "method": "Plane-wave PAW DFT. rev-vdW-DF2 made the structures and vibrations, from starts that learned potentials proposed, and r²SCAN+rVV10, optB88-vdW and RPBE are single points on those structures. optB88-vdW is close kin to rev-vdW-DF2, so their agreement shows little, and RPBE has no dispersion, so it binds large fragments too weakly. A star marks what is adsorbed. Each fragment is alone in its cell on a clean face, where a film that grows is crowded and rough. Energies are electronic, with no zero-point energy unless they say so. The slab is Ni60Si60, with its lowest 48 atoms held, in a cell of 1.73 nm² by 25 Å, with a dipole correction. Its k-mesh is 2×2 shifted for structures and 3×3 shifted for energies, which are extrapolated from a Gaussian smearing of 0.2 eV. Each energy had a search for lower electronic states. rev-vdW-DF2's also tested for a magnet, and the other methods have spin only where it found one. Free molecules and solids were relaxed in rev-vdW-DF2 too, in cells and meshes of their own, and each method has one cutoff for them and the slab. Atoms count as bonded within 1.22 times the sum of their covalent radii plus 0.1 Å, and hollows of different stacking aren't told apart. Wavenumbers are with the slab held still, so by the reduced mass the stretch of a bond to one of its atoms is too low, by up to about half where that atom is much the lighter.", "search": "The learned potential PET-MAD relaxed 112 starts, which were made by bringing the free molecule down onto the face, so a form that lies behind a barrier isn't among them. It then tried 96 changes to the lowest. Another learned potential relaxed 144 more starts. DFT relaxed 4 of the proposed structures.", "known_errors": ["Against 9 binding energies of H, O and small molecules on Ru, Rh and Ir, derived from measurements, the mean absolute error was 0.33 eV (29% of the mean size) in rev-vdW-DF2, 0.49 (43%) in r²SCAN+rVV10, 0.33 (29%) in optB88-vdW and 0.29 (25%) in RPBE. In rev-vdW-DF2, all of them were too strong. RPBE's error is mostly that of NH₃ and two alkanes, which it binds too weakly or not at all. In rev-vdW-DF2, 7 differences between them of over 0.2 eV (0.61 on average) were 25% off, and 100% had the right sign. So rev-vdW-DF2 missed our pass mark (0.2 eV and 25%, with differences under 50% off and 85% right in sign). Trends between faces are barely tested. No measured case had a halogen, a precursor or a large ligand, or was on Mo or a compound.", "A random 75 early fragments were searched again, about three times as hard and from another seed. In rev-vdW-DF2 that found a state over 0.1 eV lower (3% of a mean formation energy) in 6 of them, by at most 0.8 eV. The larger ones among them had had about 50 to 65 starts on PET-MAD, where later ones have 112."], "adsorption_energy_eV": {"reaction": "SiCl3N(C(CH3)(NCH3))(CH3)(g) → SiCl3N(C(CH3)(NCH3))(CH3)*", "rev-vdW-DF2": -1.66, "r²SCAN+rVV10": -2.0, "optB88-vdW": -1.76, "signs": "too near zero to tell"}, "formation_energy_eV": {"reaction": "4 CH4(g) + 2 NH3(g) + SiH4(g) + 3 HCl(g) → SiCl3N(C(CH3)(NCH3))(CH3)* + 10 H2(g)", "rev-vdW-DF2": -0.2, "r²SCAN+rVV10": -0.07, "optB88-vdW": -0.45, "RPBE": 2.97, "range": "3.42 eV, 371% of their mean size (0.38 eV without RPBE)", "signs": "differ, but only by RPBE's"}, "desorption": {"about": "Whole, by detailed balance with an ideal gas, assuming that every collision sticks with no barrier, on 15 sites a nm². It may react sooner. The adsorbate's atoms vibrate harmonically on a rigid slab, with imaginary modes and those under 50 cm⁻¹ raised to that, which understates the entropy of what is loosely bound.", "°C": [200, 300, 400], "rev-vdW-DF2_zero_point_change_on_adsorbing_eV": -0.01, "free_energy_of_adsorption_at_10_Pa_eV": {"rev-vdW-DF2": [-0.08, 0.25, 0.58], "r²SCAN+rVV10": [-0.42, -0.08, 0.25], "optB88-vdW": [-0.17, 0.16, 0.49]}, "log10_rate_constant_per_s": {"rev-vdW-DF2": [2.9, 5.9, 8.0], "r²SCAN+rVV10": [-0.7, 3.0, 5.5], "optB88-vdW": [1.9, 5.1, 7.3], "range": [3.6, 2.9, 2.5]}, "unbound_at_this_structure_or_too_weakly_bound_for_a_rate_in": ["RPBE"]}, "in_rev-vdW-DF2": {"bonded": "N to 1 Si; C to 1 Si; Cl to 1 Ni", "bonds_to_the_slab_Å": {"N5–Si(s)": [1.76], "C6–Si(s)": [2.02], "Cl18–Ni(s)": [2.58]}, "own_bonds_Å": {"C1–N5": 1.46, "N5–C6": 1.46, "C6–C7": 1.53, "C6–N11": 1.53, "N11–C12": 1.46, "N11–Si16": 1.71, "Si16–Cl17": 2.05, "Si16–Cl18": 2.08, "Si16–Cl19": 2.06}, "bader_charge_e": -1.29, "bader_charges_e": {"C1": 0.32, "N5": -1.39, "C6": 0.07, "C7": -0.0, "N11": -1.45, "C12": 0.34, "Si16": 2.9, "Cl17": -0.74, "Cl18": -0.73, "Cl19": -0.73}, "work_function_eV": {"clean": 5.02, "with_it": 4.55}, "d_band_centre_of_the_bonded_atoms_when_clean_eV": -1.77, "largest_move_of_a_slab_atom_Å": 0.47, "wavenumbers_cm-1": "27 31 48 67 93 106 121 142 164 175 190 210 218 232 242 257 285 295 326 354 361 401 471 480 537 563 644 715 835 865 1010 1027 1041 1061 1081 1085 1118 1183 1190 1348 1373 1395 1403 1415 1419 1425 1435 1452 2689 2885 2919 2950 2977 2984 2989 3026 3033", "poses_and_their_eV_above_it_on_the_structures_mesh": [["N to 1 Si; C to 1 Si; Cl to 1 Ni", 0.0], ["N to 1 Si; C to 1 Si; Cl to 1 Ni", 0.1]], "structure_Å": "C1 0.00 0.00 2.67; H2 1.07 -0.13 2.45; H3 -0.20 1.09 2.70; H4 -0.20 -0.42 3.66; N5 -0.77 -0.67 1.62; C6 -2.19 -0.93 1.85; C7 -2.81 0.20 2.68; H8 -2.60 1.17 2.20; H9 -2.39 0.22 3.70; H10 -3.90 0.11 2.76; N11 -2.36 -2.26 2.59; C12 -1.18 -3.10 2.76; H13 -0.35 -2.58 3.25; H14 -0.80 -3.48 1.77; H15 -1.42 -4.00 3.34; Si16 -3.76 -2.73 3.45; Cl17 -3.97 -4.77 3.53; Cl18 -5.51 -2.01 2.56; Cl19 -3.82 -2.06 5.39; Si(s) 0.00 -1.02 0.08; Si(s) -3.21 -1.08 0.12; Ni(s) -5.52 -1.38 0.06"}, "run_times": ["a search for a fragment's poses with the learned potential PET-MAD (139 atoms): 1,909 s on 16 vCPUs (AMD EPYC).", "relaxations with a learned potential, and not DFT (139 atoms): 49 s on one shared H100.", "rev-vdW-DF2 relaxation of a slab, 5 runs (120 to 139 atoms): 128 to 1,216 s each on 16 vCPUs (AMD EPYC, Intel Xeon).", "rev-vdW-DF2 single point on a slab, with a search for lower electronic states, 3 runs (120 to 139 atoms): 95 to 746 s each on 16 vCPUs (AMD EPYC, Intel Xeon).", "r²SCAN+rVV10 single point on a slab, with a search for lower electronic states, 2 runs (120 to 139 atoms): 457 to 472 s each on 16 vCPUs (Intel Xeon).", "optB88-vdW single point on a slab, with a search for lower electronic states, 2 runs (120 to 139 atoms): 124 to 220 s each on 16 vCPUs (AMD EPYC, Intel Xeon).", "RPBE single point on a slab, with a search for lower electronic states, 2 runs (120 to 139 atoms): 86 to 119 s each on 16 vCPUs (AMD EPYC, Intel Xeon).", "rev-vdW-DF2 force constants of an adsorbate by finite differences in the DFT code, 4 runs (139 atoms): 1,075 to 2,040 s each on 16 vCPUs (AMD EPYC, Intel Xeon)."]}